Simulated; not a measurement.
{"material": "amorphous Ge₀.₆Ti₀.₄O₂ on GaN", "family": "amorphous insulators on GaN and silicon carbide", "design": {"channel": "GaN", "host": "Ge", "guest": "Ti", "share": 0.4, "nitrogen": 0}, "what": "one cell of amorphous Ge₀.₆Ti₀.₄O₂", "formula": "Ti15Ge22O74", "method": "Quenched from the melt with the learned potential PET-MAD, which also gave the vibrations, and relaxed with its cell in r²SCAN (our DFT code). The gap with vibrations is from one snapshot, so its difference from the gap at rest is noisy. A gap is at Γ. It passes over one filled level for every 20 anions, and up to as many empty ones that are spread over fewer than ten atoms. The optical permittivity is from r²SCAN in VASP.", "check_against_measurements": {"summary": "Barriers for holes were compared with 18 photoemission values from three groups, mostly of simple oxides on GaN. A change of insulator within one group's values was 0.63 eV off, against 1.03 eV for predicting no change, but among the metal oxides alone it was hardly better than predicting no change. Barriers for electrons failed the same check (1.6 eV off, no better than no change), and oxynitrides, the interface's own dipole and the other properties are unchecked.", "properties": {"barrier for holes": {"bar": "missed, with an error in a change of 0.63 eV, where 0.5 was allowed and predicting no change gives 1.03", "least_change_taken_as_resolved": "0.65 eV"}}, "failed": {"barrier for electrons": "an error in a change of 1.63 eV, against a bar of 0.50 and 1.60 for predicting no change"}}, "known_limit": "Against 12 measured cases on GaN and SiC, ten of this method's conduction edges were within about 0.8 eV, as often high as low. MgO's was about 3 eV too low, and that of an oxide of Al and Ti 1.5 eV too high. So a change in the barrier for electrons between insulators was no better than predicting none.", "caveats": ["By our own rule, a cell is partly crystallised if its cations' strongest Bragg peak is over half a perfect crystal's. Glassy ones have 0.15 to 0.4 of it, and some lie between.", "The hybrid's gaps of these glasses can miss those of real films by about 2 eV either way. Silica's is 9.9 eV against a measured 8.9 (Afanas'ev and Stesmans, 2000), and MgO's barriers on GaN are 2.3 eV for holes and 0.1 for electrons, against a measured 1.2 and 2.8 (Supardan and colleagues, 2019)."], "quench_ps": 15.3, "partly_crystallised": false, "density_g_cm3": 3.498, "optical_permittivity_zz": 3.213, "gap_ev": {"r2scan": 3.665, "hse06": 4.97, "dielectric_dependent_pbe0": 6.376, "dielectric_dependent_pbe0_with_vibrations": 6.167}, "cations": {"Ge": {"anions_around": 4.136, "median_bond_angstrom": 1.756}, "Ti": {"anions_around": 5.333, "median_bond_angstrom": 1.892}}, "largest_force_left_ev_angstrom": 0.039, "structure_from_learned_potential": {"lattice_angstrom": [[11.93, 0.0, 0.0], [0.0, 11.93, 0.0], [0.0, 0.0, 11.93]], "sites_fractional": [["Ge", 0.422, 0.3978, 0.9299], ["O", 0.3471, 0.8674, 0.4457], ["O", 0.0776, 0.4565, 0.911], ["Ti", 0.1632, 0.3392, 0.3786], ["Ti", 0.1415, 0.7721, 0.1819], ["Ti", 0.9379, 0.4538, 0.5797], ["Ti", 0.372, 0.9921, 0.3592], ["O", 0.8525, 0.6004, 0.0676], ["O", 0.0868, 0.4888, 0.5408], ["O", 0.201, 0.846, 0.0635], ["O", 0.4023, 0.4945, 0.241], ["O", 0.014, 0.3054, 0.3749], ["Ti", 0.396, 0.7313, 0.4929], ["O", 0.36, 0.0979, 0.8719], ["Ge", 0.4106, 0.9686, 0.8278], ["O", 0.2764, 0.6435, 0.4732], ["O", 0.4787, 0.1081, 0.0974], ["O", 0.7417, 0.9848, 0.4702], ["O", 0.7992, 0.6409, 0.2896], ["O", 0.701, 0.4298, 0.0959], ["Ti", 0.4207, 0.2507, 0.48], ["O", 0.2471, 0.1276, 0.0925], ["O", 0.6568, 0.8229, 0.3135], ["O", 0.8842, 0.3712, 0.9771], ["O", 0.3993, 0.9556, 0.6832], ["O", 0.4904, 0.4872, 0.0254], ["Ge", 0.1998, 0.521, 0.9459], ["O", 0.4393, 0.6931, 0.6336], ["Ge", 0.2843, 0.7733, 0.9678], ["O", 0.491, 0.6527, 0.3895], ["Ti", 0.5324, 0.6543, 0.9901], ["O", 0.2568, 0.2626, 0.4654], ["O", 0.6914, 0.3014, 0.7002], ["O", 0.6994, 0.6849, 0.4644], ["Ge", 0.4996, 0.985, 0.5832], ["Ti", 0.9254, 0.5949, 0.1993], ["O", 0.9135, 0.3041, 0.5744], ["Ge", 0.1232, 0.1829, 0.1649], ["Ge", 0.4731, 0.5049, 0.374], ["O", 0.3094, 0.4616, 0.8656], ["O", 0.8755, 0.4493, 0.7219], ["O", 0.2333, 0.4939, 0.088], ["O", 0.038, 0.0959, 0.2477], ["Ge", 0.5516, 0.3356, 0.7043], ["O", 0.6529, 0.0986, 0.257], ["O", 0.7924, 0.9222, 0.8803], ["Ti", 0.1229, 0.6152, 0.4633], ["Ge", 0.8001, 0.4829, 0.9972], ["O", 0.7309, 0.5324, 0.8788], ["O", 0.4679, 0.9411, 0.2503], ["O", 0.6695, 0.6412, 0.6912], ["Ge", 0.7371, 0.0224, 0.613], ["Ge", 0.5289, 0.6067, 0.7081], ["O", 0.0597, 0.8593, 0.2743], ["Ge", 0.5677, 0.0154, 0.1725], ["O", 0.9465, 0.2475, 0.8117], ["O", 0.0347, 0.2405, 0.0699], ["Ge", 0.661, 0.8977, 0.9439], ["O", 0.229, 0.0132, 0.3207], ["O", 0.4112, 0.4102, 0.4581], ["O", 0.3624, 0.2899, 0.0155], ["O", 0.6596, 0.9491, 0.0811], ["Ti", 0.7982, 0.5877, 0.7471], ["Ge", 0.2642, 0.5449, 0.2199], ["O", 0.4907, 0.6156, 0.8489], ["O", 0.8493, 0.4697, 0.4392], ["O", 0.9304, 0.4464, 0.2169], ["O", 0.5929, 0.6293, 0.152], ["O", 0.4556, 0.255, 0.6263], ["Ti", 0.5759, 0.4635, 0.16], ["Ge", 0.8507, 0.6431, 0.4419], ["O", 0.8673, 0.8014, 0.4639], ["O", 0.258, 0.6897, 0.2394], ["O", 0.3163, 0.8634, 0.8607], ["O", 0.5182, 0.4706, 0.657], ["O", 0.8696, 0.7116, 0.7994], ["Ge", 0.8867, 0.3696, 0.3345], ["O", 0.8791, 0.6074, 0.5866], ["Ge", 0.2727, 0.1804, 0.9522], ["Ge", 0.9875, 0.8538, 0.5394], ["O", 0.9912, 0.6282, 0.37], ["Ge", 0.637, 0.237, 0.3008], ["O", 0.6391, 0.7542, 0.9549], ["Ge", 0.8435, 0.8488, 0.7604], ["O", 0.961, 0.8926, 0.6799], ["O", 0.3971, 0.1613, 0.3052], ["O", 0.61, 0.4911, 0.3175], ["O", 0.2077, 0.2794, 0.2412], ["Ti", 0.8437, 0.2637, 0.7031], ["O", 0.602, 0.0685, 0.6446], ["O", 0.5378, 0.3053, 0.201], ["Ti", 0.0192, 0.3106, 0.9294], ["O", 0.7761, 0.2824, 0.2997], ["O", 0.8314, 0.1108, 0.671], ["O", 0.409, 0.729, 0.0326], ["O", 0.57, 0.2542, 0.4273], ["O", 0.1626, 0.2376, 0.886], ["O", 0.4304, 0.0714, 0.4856], ["O", 0.0534, 0.6608, 0.1415], ["Ge", 0.0862, 0.9888, 0.336], ["O", 0.0337, 0.978, 0.4724], ["O", 0.555, 0.8617, 0.5185], ["Ge", 0.6981, 0.841, 0.4602], ["O", 0.7367, 0.879, 0.6622], ["O", 0.2027, 0.6639, 0.9159], ["O", 0.5499, 0.9573, 0.8691], ["Ti", 0.3993, 0.2123, 0.1689], ["O", 0.0852, 0.7455, 0.5368], ["O", 0.515, 0.3258, 0.8472], ["Ti", 0.643, 0.6747, 0.2966], ["O", 0.183, 0.4931, 0.3325]]}, "structure_after_r2scan": {"lattice_angstrom": [[11.614, -0.063, 0.151], [-0.063, 11.889, -0.206], [0.151, -0.206, 12.04]], "sites_fractional": [["Ge", 0.42, 0.3954, 0.9304], ["O", 0.349, 0.8691, 0.4566], ["O", 0.0672, 0.4552, 0.9223], ["Ti", 0.1722, 0.3513, 0.3891], ["Ti", 0.142, 0.7905, 0.1915], ["Ti", 0.9424, 0.4502, 0.5748], ["Ti", 0.3647, 0.9811, 0.3539], ["O", 0.8668, 0.5941, 0.0638], ["O", 0.0969, 0.4786, 0.5263], ["O", 0.1998, 0.8501, 0.0654], ["O", 0.4008, 0.5077, 0.2381], ["O", 0.0215, 0.3145, 0.3679], ["Ti", 0.402, 0.736, 0.5034], ["O", 0.3618, 0.0927, 0.8736], ["Ge", 0.413, 0.9633, 0.8251], ["O", 0.2859, 0.6375, 0.4795], ["O", 0.4704, 0.102, 0.1007], ["O", 0.7488, 0.984, 0.4769], ["O", 0.8018, 0.6344, 0.2896], ["O", 0.7011, 0.4316, 0.0987], ["Ti", 0.4092, 0.2433, 0.4798], ["O", 0.2419, 0.1282, 0.095], ["O", 0.6654, 0.8204, 0.3178], ["O", 0.868, 0.3531, 0.9683], ["O", 0.3937, 0.9522, 0.6825], ["O", 0.4904, 0.4861, 0.0253], ["Ge", 0.1949, 0.5221, 0.9495], ["O", 0.4437, 0.6983, 0.6425], ["Ge", 0.2818, 0.7715, 0.9687], ["O", 0.4925, 0.6534, 0.3951], ["Ti", 0.5341, 0.6516, 0.9906], ["O", 0.2434, 0.2492, 0.4667], ["O", 0.6924, 0.3068, 0.689], ["O", 0.7008, 0.6819, 0.4669], ["Ge", 0.4914, 0.9858, 0.5778], ["Ti", 0.9328, 0.5962, 0.1977], ["O", 0.9142, 0.3002, 0.5687], ["Ge", 0.1221, 0.1971, 0.1712], ["Ge", 0.4605, 0.5061, 0.3746], ["O", 0.3041, 0.4546, 0.8685], ["O", 0.8866, 0.4506, 0.7198], ["O", 0.2359, 0.5023, 0.0872], ["O", 0.0462, 0.1092, 0.2616], ["Ge", 0.5487, 0.3385, 0.6967], ["O", 0.6469, 0.1009, 0.261], ["O", 0.801, 0.9268, 0.8831], ["Ti", 0.13, 0.6139, 0.4586], ["Ge", 0.8026, 0.478, 0.996], ["O", 0.7375, 0.5348, 0.8819], ["O", 0.4705, 0.932, 0.2513], ["O", 0.6756, 0.6393, 0.6961], ["Ge", 0.7347, 0.0232, 0.6188], ["Ge", 0.5299, 0.6062, 0.7097], ["O", 0.0202, 0.8672, 0.2595], ["Ge", 0.5647, 0.0164, 0.1723], ["O", 0.96, 0.2495, 0.8013], ["O", 0.0303, 0.2504, 0.0799], ["Ge", 0.6643, 0.8994, 0.9431], ["O", 0.2215, 0.9567, 0.2957], ["O", 0.3795, 0.4042, 0.4372], ["O", 0.3665, 0.2862, 0.0169], ["O", 0.6623, 0.9534, 0.0795], ["Ti", 0.8067, 0.5897, 0.7505], ["Ge", 0.2616, 0.5621, 0.217], ["O", 0.4916, 0.6079, 0.8506], ["O", 0.8487, 0.4687, 0.439], ["O", 0.9367, 0.4468, 0.2124], ["O", 0.5943, 0.6293, 0.1542], ["O", 0.444, 0.2597, 0.623], ["Ti", 0.5699, 0.4649, 0.1613], ["Ge", 0.8533, 0.6392, 0.4446], ["O", 0.8714, 0.7999, 0.4693], ["O", 0.2591, 0.7061, 0.2514], ["O", 0.3211, 0.8543, 0.8603], ["O", 0.5158, 0.472, 0.6478], ["O", 0.8788, 0.7185, 0.7963], ["Ge", 0.8903, 0.3736, 0.3285], ["O", 0.8879, 0.6058, 0.5862], ["Ge", 0.2738, 0.1763, 0.9565], ["Ge", 0.9956, 0.8578, 0.5383], ["O", 0.9949, 0.6286, 0.3702], ["Ge", 0.6327, 0.2425, 0.3001], ["O", 0.641, 0.7555, 0.9553], ["Ge", 0.8498, 0.855, 0.7595], ["O", 0.9695, 0.8996, 0.6782], ["O", 0.3822, 0.1441, 0.3043], ["O", 0.6036, 0.4882, 0.3186], ["O", 0.2212, 0.2884, 0.2427], ["Ti", 0.8486, 0.2663, 0.7021], ["O", 0.5948, 0.0721, 0.6412], ["O", 0.5295, 0.3039, 0.2051], ["Ti", 0.0174, 0.3062, 0.9316], ["O", 0.7769, 0.284, 0.2952], ["O", 0.8306, 0.1115, 0.6806], ["O", 0.4053, 0.7242, 0.0345], ["O", 0.5611, 0.2612, 0.4263], ["O", 0.1632, 0.2334, 0.892], ["O", 0.4231, 0.0705, 0.4826], ["O", 0.0672, 0.6654, 0.1483], ["Ge", 0.0748, 0.9864, 0.3288], ["O", 0.0408, 0.981, 0.4706], ["O", 0.5562, 0.8605, 0.519], ["Ge", 0.7055, 0.8393, 0.4625], ["O", 0.7362, 0.8817, 0.6689], ["O", 0.1969, 0.6625, 0.9139], ["O", 0.5559, 0.9545, 0.8636], ["Ti", 0.3892, 0.2098, 0.176], ["O", 0.0956, 0.7502, 0.5309], ["O", 0.5149, 0.3292, 0.8392], ["Ti", 0.6442, 0.6726, 0.2977], ["O", 0.1809, 0.5048, 0.3273]]}, "run_times": ["r²SCAN and HSE06 on the channel's crystal in our DFT code (4 atoms): 11 s on 16 vCPUs (Intel Xeon).", "melt, quench and vibrations of the glass with PET-MAD, 6 runs (111 atoms): 1,982 to 6,441 s each on 4 vCPUs (AMD EPYC).", "r²SCAN relaxation of the glass in our DFT code, 6 runs (111 atoms): 263 to 466 s each on 16 vCPUs (Intel Xeon).", "levels of the glass in our DFT code, once with HSE06 and twice with dielectric-dependent PBE0, 6 runs (111 atoms): 652 to 843 s each on 16 vCPUs (Intel Xeon).", "melt and quench of the insulator on the channel with PET-MAD, 10 runs (297 atoms): 1,392 to 2,674 s each on 16 vCPUs (AMD EPYC).", "r²SCAN relaxation of the stack in our DFT code, 10 runs (387 atoms): 371 to 1,513 s each on 16 vCPUs (AMD EPYC, Intel Xeon)."]}